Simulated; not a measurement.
{"formula": "NiRuCuGe", "space_group": "F-43m", "property": "Mössbauer parameters", "of": {"nucleus": "99Ru"}, "method": {"name": "r²SCAN", "program": "dft", "known_error": "In our tests its isomer shifts missed 11 measured ones by 0.06 mm/s on average, of a range of 1.9."}, "notes": ["The parameters are for atoms at rest. Velocities are for the γ ray of 89.4 keV.", "The isomer shift is against Ru metal, from the density at the nucleus by a straight line that is fitted to the measured shifts of 11 sites. Four of those are complex ions, which we calculated in salts of our own choice."], "structure": {"cell": {"a": 5.811}, "sites": [["Ni", "4a", 0, 0, 0], ["Ru", "4b", 0.5, 0.5, 0.5], ["Cu", "4c", 0.25, 0.25, 0.25], ["Ge", "4d", 0.75, 0.75, 0.75]], "relaxed_in": "r²SCAN", "starting_structure": "a calculated one from the Alexandria database"}, "values": {"sites": {"Ru": {"isomer_shift_mm_per_s": -0.52, "quadrupole_coupling_mm_per_s": 0}}}, "ground_state": {"method": "r²SCAN", "program": "dft", "energy_above_hull_meV_per_atom": 76, "magnetic_order": "none"}, "notes_on_the_results": {"notes": ["By Löwdin's projections, Ru's d orbitals hold 7.68 electrons. These counts move charge from anions to cations, so they compare only between sites with like neighbours, and to about 0.03 electron."]}, "run_times": {"this_property": ["r²SCAN single point with electric field gradients, 2 runs (4 atoms): 15 s (20×20×20 k-mesh) and 74 s (27×27×27 k-mesh) on 4 vCPUs.", "r²SCAN single point (4 atoms, 16×16×16 k-mesh): 13 s on 4 vCPUs (AMD EPYC).", "Together these used 6.8 vCPU-minutes."]}}